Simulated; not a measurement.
{"property": "XPS core-level shifts at a defect", "host": "germanium", "formula": "Ge", "space_group": "Fd-3m", "defect": "Sb on a site of Ge next to Si on a site of Ge", "symbol": "Sb_Ge–Si_Ge(+1)", "charge": 1, "series": ["Core-level shifts of Sb in germanium", "Core-level shifts of Si in germanium", "Core-level shifts of the host's atoms around a guest on a site of Ge next to Si on a site of Ge in germanium"], "method": "Every value is calculated by DFT, and not measured, in the plane-wave PAW program VASP 6.6.1. The cell has 216 sites, on the measured lattice (at 298 K, doi:10.1107/S0021889875010965), with one mean-value k-point, a cutoff of 410 eV, a finer grid for the density than usual and the PAW files Ge_GW, Sb_d_GW and Si_GW. The Ge that gets a hole has Ge_d_GW instead, whose d shell is in the valence, both with the hole and without, but not in the relaxation or the table of atoms. The start is the lowest state of this charge in an earlier search of many sites, shapes and spins, in r²SCAN and HSE06. Its relaxation is in the meta-GGA r²SCAN, as a closed shell. That state's bonds, charges and core levels are used to choose at most three atoms, within 5.5 Å of the defect. On that structure, r²SCAN, the screened hybrid HSE06 and the GGA PBEsol give each one's binding energy as the difference of two total energies (ΔSCF), without and with a whole core hole. Its electron leaves the cell, the valence electrons relax, and the atoms and the other core electrons are held. The hole has no spin, and there is no spin–orbit coupling. Such an energy holds a constant of the PAW file, so only its shift is given, from a reference in the same supercell. Our own code aligns each cell with the perfect one by its far atoms' core levels, and takes out the potential of a charged defect's images, as Kumagai and Oba's point charges (Phys. Rev. B 89, 195205) in the crystal's calculated static permittivity. Bader charges are from critic2, with the smooth valence density summed in the whole density's basins, so they can differ from all-electron ones. The warm-ups start from neutral atoms' density, which in a charged cell draws a harmless warning from VASP's mixer (BRMIX).", "definitions": "A positive shift is to a higher binding energy. It's that between two peaks of one sample, with one Fermi level, in the limit of few defects. A defect that moves the Fermi level also moves all the peaks together, which isn't counted. A charged defect's own potential is counted, with no screening by free carriers or by a nearby defect of the other sign. The initial-state part is from the Kohn–Sham core level in the ground state, and the screening part is the rest, which is negative where the electrons screen the hole better than at the reference. The final state is the one that an SCF with a closed shell reached, and there are no satellites, widths or intensities. Few atoms lie beside a dilute defect, so a shift doesn't show that its peak could be seen. A small v is a vacancy.", "lab_check": "This method missed its lab check, whose mark was a mean miss of 25%. On 36 shifts of a host's atom with one or two known bonds changed, r²SCAN's mean miss was 0.63 eV, or 56% of the measured shifts' mean size (59% in HSE06 and 52% in PBEsol). Of the 34 that were measured at 0.3 eV or more, it gave 33 the right sign and 1 almost no shift, but it gave the smaller shift of Si–H in silicon the wrong sign. All are lines of O, C, Si, Ge or As, so no metal's line was checked, and none was measured at a lone defect in a bulk crystal. They are of the same bond at a surface, at an interface or in a film, where its strain, screening and charge differ. Our shift was too large in 13 of the 14 where our defect was charged (mostly O–H), and too small in 15 of the 22 where it was neutral. On 6 shifts between two forms of a guest, mostly in heavily doped or implanted samples, r²SCAN's mean miss was 2.55 eV (89%), with every sign right. Most of that miss is from two shifts in SiO₂ between forms of opposite charge, which it made about 2.5 times too large.", "known_error": "In our tests in r²SCAN, a cell about twice as large moved 35 shifts at 16 charged defects by a mean 0.02 eV (1.5% of their mean size) and at most 0.08, and 12 shifts at 6 neutral ones by a mean 0.04 eV (6%) and at most 0.15, at a deep defect in silicon. A cutoff of 600 eV with harder PAW files for the light elements moved 20 shifts by a mean 0.01 eV (0.7%). Like atoms' core levels in the perfect cells differ by up to 0.04 eV, and mostly by under 0.01, so a shift of under 0.1 eV means little. Searching 61 defects again, with three times the random moves, found a lower state at 7 of their 183 stable charges (4%).", "notes": ["With one k-point, atoms that should be alike beside a deep defect in silicon can differ in their places and shifts, and the most shifted of them is the one given. This host's narrow gap probably gives it the same error.", "In our tests on a few gas molecules, the frozen core of this PAW file for Si made Si 2p shifts about 10% larger than all-electron ΔSCF's in PySCF with bonds to F or Cl, and about 20% with bonds to O."], "lines": [{"line": "Sb 3d", "atom": "Sb1", "which": "the defect's own Sb", "neighbours_in_r²SCAN": "1 Si at 2.58 Å and 3 Ge at 2.63 Å", "Bader_charge_in_r²SCAN_e": -0.09, "against": "the line of Sb_Ge(+1) in the same crystal", "shift_eV": {"r²SCAN": 0.04, "HSE06": 0.04, "PBEsol": 0.03}, "agreement_between_methods": "The three methods agree that it's within 0.1 eV of zero. They span 0.01 eV.", "parts_in_r²SCAN_eV": {"initial_state": 0.02, "screening": 0.02}, "alignment_and_images_included_in_r²SCAN_eV": 0.0, "reference_sites_in_r²SCAN": [{"neighbours": "4 Ge at 2.62 to 2.63 Å", "Bader_charge_e": -0.01}]}, {"line": "Si 2p", "atom": "Si2", "which": "the defect's own Si", "neighbours_in_r²SCAN": "3 Ge at 2.40 Å and 1 Sb at 2.58 Å", "Bader_charge_in_r²SCAN_e": 0.33, "against": "the line of Si_Ge(0) in the same crystal", "shift_eV": {"r²SCAN": 0.43, "HSE06": 0.44, "PBEsol": 0.39}, "agreement_between_methods": "The three methods agree on the sign. They span 0.05 eV, or 12% of their mean size.", "parts_in_r²SCAN_eV": {"initial_state": 0.44, "screening": -0.01}, "alignment_and_images_included_in_r²SCAN_eV": 0.17, "reference_sites_in_r²SCAN": [{"neighbours": "4 Ge at 2.41 Å", "Bader_charge_e": 0.35}]}, {"line": "Ge 2p", "atom": "Ge7", "which": "the Ge whose bonds the defect changes most, or one of several such, which is on or near a site of its own, 2.6 Å from the nearest part of the defect", "neighbours_in_r²SCAN": "3 Ge at 2.44 to 2.45 Å and 1 Sb at 2.63 Å", "Bader_charge_in_r²SCAN_e": 0.0, "against": "the line of Ge in the perfect crystal", "shift_eV": {"r²SCAN": 0.43, "HSE06": 0.45, "PBEsol": 0.4}, "agreement_between_methods": "The three methods agree on the sign. They span 0.05 eV, or 12% of their mean size.", "parts_in_r²SCAN_eV": {"initial_state": 0.44, "screening": -0.01}, "alignment_and_images_included_in_r²SCAN_eV": 0.17, "reference_sites_in_r²SCAN": [{"neighbours": "4 Ge at 2.45 Å", "Bader_charge_e": 0.0}]}], "structure_in_r²SCAN": {"shape": "One Sb lies on a 4-fold site of Ge, with 1 Si at 2.58 Å and 3 Ge at 2.63 Å. One Si lies on a 4-fold site of Ge, with 3 Ge at 2.40 Å and 1 Sb at 2.58 Å. Those two atoms are 2.58 Å apart.", "largest_force_eV_per_Å": 0.02, "triplet_above_the_closed_shell_at_this_structure_and_k_point_eV": 0.69, "nearest_and_most_shifted_atoms": {"columns": "atom, x, y and z (Å from the defect's middle), Bader charge (e), and initial-state shift (eV; Ge 2p, Sb 3d and Si 2p) from its own site in the perfect crystal, or for one of the defect's own atoms from its reference. The initial-state shifts of Ge are rough here, with the d shell frozen, which has moved them by up to 0.6 eV, or more than their size", "rows": ["Sb1 0.742 -0.744 0.745 -0.09 +0.02", "Si2 -0.742 0.744 -0.744 +0.33 +0.44", "Ge3 -2.075 -0.743 -2.079 -0.08 +0.19", "Ge4 -2.075 2.078 0.743 -0.07 +0.19", "Ge5 0.747 2.079 -2.078 -0.07 +0.19", "Ge6 2.269 -2.265 -0.760 +0.00 +0.45", "Ge7 2.269 0.761 2.266 +0.00 +0.45", "Ge8 -0.761 -2.271 2.271 +0.00 +0.45", "Ge9 -0.664 3.495 -3.495 +0.00 +0.16", "Ge10 -3.493 0.665 -3.494 +0.00 +0.16", "Ge11 -3.494 3.495 -0.665 +0.00 +0.16", "Ge12 -0.656 3.492 2.160 +0.01 +0.22", "Ge13 -0.656 -2.160 -3.493 +0.01 +0.22", "Ge14 2.162 0.659 -3.495 +0.01 +0.22", "Ge15 2.162 3.495 -0.659 +0.01 +0.22", "Ge16 -3.492 -2.161 -0.657 +0.01 +0.22", "Ge17 -2.104 -0.740 3.619 +0.01 +0.23", "Ge18 -2.104 -3.619 0.740 +0.01 +0.23", "Ge19 0.776 -3.615 3.616 +0.01 +0.24", "Ge20 3.616 -0.775 3.614 +0.01 +0.23", "Ge21 3.616 -3.614 0.774 +0.01 +0.23"]}, "references": {"Sb_Ge(+1)": "One Sb lies on a 4-fold site of Ge, with 4 Ge at 2.62 to 2.63 Å.", "Si_Ge(0)": "One Si lies on a 4-fold site of Ge, with 4 Ge at 2.41 Å."}, "primitive_cell_Å": ["0.0000 2.8289 -2.8289", "-2.8285 -2.8288 0.0000", "0.0000 2.8289 2.8289"], "supercell_matrix": [[3, 6, 3], [3, 0, 3], [3, 0, -3]], "nearest_image_Å": 17}, "run_times": ["r²SCAN relaxation in VASP, with core levels and a triplet's single point, 3 runs (216 atoms): 640 to 1,957 s each on 16 vCPUs (AMD EPYC, Intel Xeon).", "r²SCAN relaxation of the perfect cell in VASP, with core levels (216 atoms): 403 s on 16 vCPUs (AMD EPYC).", "r²SCAN single point in VASP, and its Bader charges in critic2, 4 runs (216 atoms): 751 to 1,007 s each on 16 vCPUs (AMD EPYC).", "r²SCAN single points without a core hole and with each, in VASP, from a semilocal warm-up, 5 runs (216 atoms): 668 to 1,371 s each on 16 vCPUs (AMD EPYC, Intel Xeon).", "HSE06 single point without a core hole, in VASP, from a semilocal warm-up, 6 runs (216 atoms): 1,335 to 3,824 s each on 16 vCPUs (AMD EPYC, Intel Xeon).", "HSE06 single point with a core hole, in VASP, from a semilocal warm-up, 6 runs (216 atoms): 1,423 to 3,182 s each on 16 vCPUs (AMD EPYC).", "PBEsol single points without a core hole and with each, in VASP, from a semilocal warm-up, 5 runs (216 atoms): 281 to 638 s each on 16 vCPUs (AMD EPYC).", "PBEsol single point without a core hole, in VASP, from a semilocal warm-up (216 atoms): 180 s on 16 vCPUs (AMD EPYC)."]}